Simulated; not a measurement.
{"film": "amorphous In–Ga–Zn oxide (In:Ga:Zn = 1:4:1)", "defect": "one Cl in place of an O", "method": "Plane-wave PAW DFT in our DFT code, at the one k-point (¼, ¼, ¼) and at the film's own fixed lattice. r²SCAN found the structures, with the middle of a smooth cutoff at 330 eV in the searches and then at 540 eV. HSE06, DD-PBE0 and HISS are single points at those structures, at 510 eV. DD-PBE0 has 1/ε∞ = 0.294 of exact exchange, by the film's calculated ε∞, and HISS is a double range-separated hybrid. An even number of electrons was relaxed without spin, and then tested for a lower magnetic state in r²SCAN, but not in the hybrids. \"HSE06, relaxed\" is no single point, but has each structure converged again in HSE06. At each charge DFT relaxed starting structures about the site. Where a first round of those gave a form of the wanted sort, with an even number of electrons, a learned potential proposed more. The lowest form of that sort was taken, which needn't be the lowest in the cell. Where hops were searched, it then settled, step by step, into any lower minimum that it reaches with its charge kept, either over less than 0.2 eV or, if that minimum is no hop away, by a way no higher than its lowest hop. The film wasn't annealed about it. At +1 it's the ion Cl⁻ at the chosen O's site, or within 2.5 Å of it. At −1, r²SCAN searched for a form that traps two further electrons on metals, of which one lies within 4.2 Å of that site or of the ion. Where there is none, or the level (+1/−1) lies over the conduction edge, it's a shallow donor as far as this search shows, and any such trap is at most metastable. Its starts had the ion at or beside its site, so that form and level are for an ion that has had no time to diffuse away. Parting into a neutral vacancy and a distant ion is often lower, and is estimated apart, where both were calculated. That adds the vacancy's formation energy to that of the added ion that is its cell's lowest in r²SCAN, with no interaction or barrier. Charge 0 wasn't searched, since all three traps of one electron that we tested gave it to the band in a larger cell. A formation energy has the Fermi level at the same method's conduction edge, counts Cl from ½Cl₂ and O from ½O₂ at rest, and has Kumagai and Oba's correction for a charge's images. A level (q/q′) is the Fermi level at which those charges' lowest forms tie. Unless they say otherwise, levels are counted from the same method's conduction edge in the perfect cell, with its atoms at rest, so a positive one is in the band. The valence edge is that cell's highest filled level, and a level under it means that the holes would rather be in the band. Two charges' forms may lie at different places, and what is calculated from both then includes the energy of that move. A site that has no such form, as one that traps nothing, has no value. Two sites that lead to one form count once. Each quantity is over the sites that have it in all the methods shown, if there are at least four, and a method that lacks over a fifth of its sites isn't shown. Any groups are by the metals about the defect's anion, or for a level or a filling about the O that was taken out.", "film's_making": "The film is modelled by 8 cubic, periodic and stoichiometric cells of 174 atoms, with no surface and no hydrogen of their own. A learned potential cooled each from a melt, at 10 K/ps from 1,900 to 700 K, at no pressure. r²SCAN relaxed the cells to zero pressure, though a cube keeps a shear stress of about 1 GPa, and aged them: it put a vacancy (neutral, and +2) or a proton at each O, or a hydride beside each metal atom, relaxed, undid that and relaxed again, and kept any form that was over 0.04 eV lower with no O–O or metal–metal bond. A wider search can still find lower ones. A sputtered or ALD film isn't made so, and its structure may differ.", "known_errors": {"levels": "At 30 sites of ten such defects in three compositions, r²SCAN's search was repeated with up to twice the starts and other random shakes. Of their 55 forms, 51 kept their energy within 0.05 eV. The other four differed by 0.3 to 0.5 eV (20 to 35% of r²SCAN's mean gap), two each way, so a search can miss a lower form. The two that fell were among the five traps beside F or Cl, so the level (+1/−1) may well be too high, there by 0.15 eV. In cells four times as large, relaxed again in r²SCAN at the lower cutoff and with no new search, 55 formation energies moved by 0.13 eV, and 39 levels by 0.12 (root mean squares; both about 9% of that gap). Those of charged added O, of two holes and of two trapped electrons moved by up to 0.5. At the same structures, 16 r²SCAN levels differed in VASP by 0.04 eV, and 47 formation energies by 0.08 (root mean squares; 3 and 6% of that gap). At 15 sites this defect's formation energy at +1 was higher there, by 0.13 eV (9%) on average, for a reason that we haven't traced. From each method's conduction edge, 27 two-electron levels of added O, and of N, F or Cl in an O's place, lay on average 0.60 eV higher in r²SCAN than in the RPA with G₀W₀'s edge, and 0.42 higher in HSE06 (20 and 14% of G₀W₀'s gap). DD-PBE0's and HISS's differed from the RPA's by 2 and 4% of it (root mean squares)."}, "lab_check": {"levels": "No energy or level of this defect in an amorphous film was compared with a measurement, so those and their trends with composition are unchecked. In crystals, the enthalpies of making ZnCl₂, GaCl₃ and InCl₃ from their metals' oxides and Cl₂, with O₂ given off, were compared with measured ones, at 298 K and with r²SCAN's harmonic modes. HSE06's were 0.06 eV off for each Cl (a root mean square; 25% of these small enthalpies), within our bar of 0.2 eV, r²SCAN's 28%, DD-PBE0's 24% and HISS's 9%. HSE06's changes between metals were off by 12% of the measured changes, within our bar of 50%. None has dispersion, which would lower these open crystals, so errors may cancel there. HSE06's gap of amorphous InGaZnO₄ is 21% under measured ones, and DD-PBE0's and HISS's are 8 to 9% over."}, "density_g/cm³": 5.53, "sites": "8 in 8 cells, each an O that was chosen at random, apart from its cell's others", "of_which_are_in_a_lower_form_of_their_cell,_to_which_the_defect_led,_and_needn't_be_typical": 1, "of_which_had_their_hops_searched,_and_so_could_settle_lower": 8, "mean_gap_eV": {"r²SCAN": 1.8, "HSE06": 2.96, "DD-PBE0": 4.11, "HISS": 3.91, "HSE06, relaxed": 3.01}, "sites_with_a_form_from_r²SCAN's_search,_by_charge": {"+1": 8, "−1": 8}, "sites_with_both_even_charges,_by_the_stablest_at_the_conduction_edge": {"r²SCAN": {"+1": 8}, "HSE06": {"+1": 8}, "DD-PBE0": {"+1": 5, "−1": 3}, "HISS": {"+1": 7, "−1": 1}, "HSE06, relaxed": {"+1": 8}}, "the level (+1/−1) from the conduction edge, in eV": {"sites": 8, "mean": {"r²SCAN": 0.7, "HSE06": 0.51, "DD-PBE0": 0.07, "HISS": 0.26, "HSE06, relaxed": 0.47}, "standard_deviation": {"r²SCAN": 0.25, "HSE06": 0.27, "DD-PBE0": 0.27, "HISS": 0.27, "HSE06, relaxed": 0.26}, "least": {"r²SCAN": 0.4, "HSE06": 0.16, "DD-PBE0": -0.29, "HISS": -0.12, "HSE06, relaxed": 0.13}, "most": {"r²SCAN": 1.21, "HSE06": 1.07, "DD-PBE0": 0.62, "HISS": 0.83, "HSE06, relaxed": 1.04}, "note": "At 3 of the 8 the trap is shallow in r²SCAN, and a larger cell may not hold it."}, "the formation energy at charge +1, in eV": {"sites": 8, "mean": {"r²SCAN": 1.93, "HSE06": 2.29, "DD-PBE0": 2.75, "HISS": 2.79, "HSE06, relaxed": 2.31}, "standard_deviation": {"r²SCAN": 0.44, "HSE06": 0.45, "DD-PBE0": 0.46, "HISS": 0.47, "HSE06, relaxed": 0.45}, "least": {"r²SCAN": 1.09, "HSE06": 1.37, "DD-PBE0": 1.8, "HISS": 1.77, "HSE06, relaxed": 1.38}, "most": {"r²SCAN": 2.63, "HSE06": 2.96, "DD-PBE0": 3.41, "HISS": 3.4, "HSE06, relaxed": 2.98}}, "the formation energy at charge −1, in eV": {"sites": 8, "mean": {"r²SCAN": 3.32, "HSE06": 3.31, "DD-PBE0": 2.89, "HISS": 3.31, "HSE06, relaxed": 3.26}, "standard_deviation": {"r²SCAN": 0.22, "HSE06": 0.19, "DD-PBE0": 0.18, "HISS": 0.21, "HSE06, relaxed": 0.18}, "least": {"r²SCAN": 3.03, "HSE06": 3.08, "DD-PBE0": 2.68, "HISS": 3.05, "HSE06, relaxed": 3.04}, "most": {"r²SCAN": 3.67, "HSE06": 3.59, "DD-PBE0": 3.15, "HISS": 3.7, "HSE06, relaxed": 3.55}, "note": "At 3 of the 8 the trap is shallow in r²SCAN, and a larger cell may not hold it."}, "the Fermi level at which the ion at charge +1 would take two electrons and part into a neutral vacancy and a distant ion, from the conduction edge, in eV": {"sites": 6, "mean": {"r²SCAN": 0.52, "HSE06": 0.3, "DD-PBE0": -0.16, "HISS": -0.03, "HSE06, relaxed": 0.27}, "standard_deviation": {"r²SCAN": 0.22, "HSE06": 0.24, "DD-PBE0": 0.24, "HISS": 0.27, "HSE06, relaxed": 0.23}, "least": {"r²SCAN": 0.28, "HSE06": 0.04, "DD-PBE0": -0.43, "HISS": -0.29, "HSE06, relaxed": 0.01}, "most": {"r²SCAN": 0.86, "HSE06": 0.66, "DD-PBE0": 0.22, "HISS": 0.44, "HSE06, relaxed": 0.62}, "note": "Those that have it needn't be typical. At 1 of the 6 the vacancy is shallow in r²SCAN."}, "the energy of filling the same site's vacancy from ½Cl₂, from charge 0 to +1, with electrons at the conduction edge, in eV": {"sites": 6, "mean": {"r²SCAN": -2.04, "HSE06": -1.52, "DD-PBE0": -1.16, "HISS": -1.49, "HSE06, relaxed": -1.49}, "standard_deviation": {"r²SCAN": 0.54, "HSE06": 0.56, "DD-PBE0": 0.57, "HISS": 0.62, "HSE06, relaxed": 0.55}, "least": {"r²SCAN": -2.77, "HSE06": -2.36, "DD-PBE0": -2.06, "HISS": -2.54, "HSE06, relaxed": -2.3}, "most": {"r²SCAN": -1.3, "HSE06": -0.81, "DD-PBE0": -0.46, "HISS": -0.84, "HSE06, relaxed": -0.79}, "note": "Those that have it needn't be typical."}, "the energy of filling the same site's vacancy from ½Cl₂, from charge +2 to +1, with electrons at the conduction edge, in eV": {"sites": 6, "mean": {"r²SCAN": -2.12, "HSE06": -2.05, "DD-PBE0": -2.63, "HISS": -2.73, "HSE06, relaxed": -2.08}, "standard_deviation": {"r²SCAN": 0.68, "HSE06": 0.69, "DD-PBE0": 0.68, "HISS": 0.67, "HSE06, relaxed": 0.7}, "least": {"r²SCAN": -2.89, "HSE06": -2.82, "DD-PBE0": -3.39, "HISS": -3.46, "HSE06, relaxed": -2.87}, "most": {"r²SCAN": -1.09, "HSE06": -0.99, "DD-PBE0": -1.58, "HISS": -1.73, "HSE06, relaxed": -1.01}, "note": "Those that have it needn't be typical."}}